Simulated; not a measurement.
{"formula": "HfV3O9", "space_group": "Cc", "property": "band gap", "method": {"name": "HSE06, without phonons or spin–orbit coupling, but for the values that name the coupling", "program": "dft", "known_error": "In our tests on seven magnetic oxides of Ti or V, HSE06's gap was 0.9 to 2.2 eV wider than the measured one."}, "notes": ["The least direct gap is taken within one spin.", "HSE06 can hold up moments and open a false gap in a compound that is really a metal, as many with one d electron or a mixed valence are.", "That is with the moments along c, and is only an estimate, since a magnet's band edges may be other states in the two methods.", "Coordinates of k are in the reciprocal axes of the conventional cell.", "The remaining notes are on the crystal's structure and ground state.", "r²SCAN+U can choose the wrong magnetic order, or give one to a crystal that really has none.", "A U can give moments to a compound with one d electron that really has none, as it does the metal SrVO₃, and VO₂, whose ions really pair."], "caution": "The crystal's structure or ground state is in some doubt; see the notes after the results.", "values": {"band_gap_eV": 1.84, "gap_type": "indirect", "valence_top_at": "zone-boundary point k = (1, 0, 0)", "conduction_bottom_at": "Γ", "least_direct_gap_eV": 1.98, "least_direct_gap_at": "Γ", "band_gap_with_spin_orbit_eV": 1.84, "sizes_of_the_largest_moments_within_atomic_spheres_μB": {"V": 0.64}}, "structure": {"cell": {"a": 14.562, "b": 7.153, "c": 10.452, "beta": 126.57}, "sites": [["Hf", "4a", 0, 0.2433, 0], ["V", "4a", 0.1284, 0.4064, 0.8181], ["V", "4a", 0.2543, 0.0413, 0.7553], ["V", "4a", 0.3645, 0.3987, 0.6746], ["O", "4a", 0.0259, 0.3536, 0.8425], ["O", "4a", 0.091, 0.4554, 0.1606], ["O", "4a", 0.1451, 0.0828, 0.1007], ["O", "4a", 0.2005, 0.192, 0.8217], ["O", "4a", 0.2467, 0.4907, 0.5038], ["O", "4a", 0.3242, 0.1715, 0.6953], ["O", "4a", 0.3497, 0.1072, 0.4005], ["O", "4a", 0.4042, 0.4695, 0.3333], ["O", "4a", 0.4708, 0.3779, 0.6549]], "relaxed_in": "r²SCAN+U (U = 1 eV on V)", "starting_structure": "a calculated one from the Alexandria database"}, "ground_state": {"method": "r²SCAN+U", "program": "dft", "energy_above_hull_meV_per_atom": 51, "band_gap_eV": 0.67, "band_gap_with_spin_orbit_eV": 0.67, "magnetic_order": "ferromagnetic", "kind_of_order_is_decided_in_this_method": false}, "notes_on_the_results": {"notes": ["Both edges belong to the majority spin.", "Spin–orbit coupling doesn't change the gap in r²SCAN+U on this structure, and so is taken not to change HSE06's.", "The remaining notes are on the crystal's structure and ground state.", "The magnetic order is undecided, since the lowest states are too close to rank with confidence."]}, "run_times": {"this_property": ["HSE06 single point with band energies (26 atoms, 18 k-points, bands at 4 k-points, spin-polarised): 2.1 min on 16 vCPUs (AMD EPYC)."]}}